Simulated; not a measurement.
{"formula": "LiTlTeSe3", "space_group": "Cmcm", "property": "electric field gradients and quadrupole couplings", "method": {"name": "r²SCAN+rVV10", "program": "dft", "known_error": "In our tests on 74 crystals, 83 quadrupole couplings of various elements lay typically 10% from the measured ones, and within 25% four times in five, though small ones can be far off."}, "notes": ["The gradients are for atoms at rest. Vzz is the tensor's principal value of largest size. A coupling is the size of eQVzz/h, for the isotope's tabulated quadrupole moment Q (Stone, IAEA, INDC(NDS)-0833, 2021). A site's number counts its element's sites in the structure's order.", "Spin–orbit coupling is left out, which can move the gradients at and beside Tl and Te. In our tests it moved some heavy elements' by next to nothing, and Bi's in Bi₂Se₃ by over half.", "We haven't compared a gradient at Tl with measurement, so the known error doesn't cover it."], "caution": "Some of these results are doubtful; see the notes after them.", "values": {"sites": {"Li": {"Vzz_1e21_V_per_m2": 0.04, "asymmetry": 0.98, "isotope": "7Li", "quadrupole_coupling_size_MHz": 0.039, "highest_NQR_line_MHz": 0.022}, "Tl": {"Vzz_1e21_V_per_m2": -4.77, "asymmetry": 0.61}, "Te": {"Vzz_1e21_V_per_m2": -6.44, "asymmetry": 0.51}, "Se1": {"Vzz_1e21_V_per_m2": 44.9, "asymmetry": 0.19}, "Se2": {"Vzz_1e21_V_per_m2": -23.8, "asymmetry": 0.21}}}, "structure": {"cell": {"a": 4.047, "b": 13.437, "c": 11.024}, "sites": [["Li", "4c", 0, 0.4302, 0.25], ["Tl", "4c", 0, 0.7258, 0.25], ["Te", "4a", 0, 0, 0], ["Se", "4c", 0, 0.042, 0.25], ["Se", "8f", 0, 0.3576, 0.0358]], "relaxed_in": "r²SCAN+rVV10", "starting_structure": "a calculated one from the Alexandria database"}, "ground_state": {"method": "r²SCAN+rVV10", "program": "dft", "energy_above_hull_meV_per_atom": 29, "magnetic_order": "none"}, "notes_on_the_results": {"notes": ["At Tl, Te, Se1 and Se2, a coarser mesh of k-points may change the gradient by up to a quarter, or by 0.04 × 10²¹ V/m² where it is small.", "Where the asymmetry is near 1, Vzz's sign and axis say little."]}, "run_times": {"this_property": ["r²SCAN+rVV10 single point with electric field gradients, 2 runs (12 atoms): 17 s (288 k-points) and 19 s (648 k-points) on 16 vCPUs (Intel Xeon)."]}}